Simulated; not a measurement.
{"formula": "Zr6FeCo", "space_group": "Amm2", "property": "electric field gradients and quadrupole couplings", "method": {"name": "r²SCAN", "program": "dft", "known_error": "In our tests on 74 crystals, none a known magnet or with a U, 83 quadrupole couplings lay typically 10% from the measured ones, but small ones can be far off, and in four salts with nearly degenerate d orbitals Fe's Mössbauer splittings were mostly 1.6 to 3 times too large."}, "notes": ["The gradients are for atoms at rest. Vzz is the tensor's principal value of largest size. A coupling is the size of eQVzz/h, for the isotope's tabulated quadrupole moment Q (Stone, IAEA, INDC(NDS)-0833, 2021). A site's number counts its element's sites in the structure's order.", "The gradients are those of the magnetic state, whose order, uneven filling of the orbitals or slight distortion can give a site a gradient or an asymmetry that the structure's symmetry forbids. Where it makes a site's atoms differ, the largest is given. An NQR line leaves out the hyperfine field of that order, which would split it.", "The remaining notes are on the crystal's structure and ground state.", "r²SCAN puts the magnetic metals Cr, Fe and Co too low in energy beside many of their compounds, so one that has been made can seem unstable, most of all where that element is among its competing phases.", "r²SCAN can give a metal moments that are too large, or that the real one lacks, and can choose the wrong order."], "caution": "Some of these results are doubtful; see the notes after them.", "structure": {"cell": {"a": 9.039, "b": 3.253, "c": 10.896}, "sites": [["Zr", "2a", 0, 0, 0], ["Zr", "2b", 0.5, 0, 0.156], ["Zr", "4c", 0.1939, 0, 0.7118], ["Zr", "4c", 0.3065, 0, 0.4412], ["Fe", "2a", 0, 0, 0.3081], ["Co", "2b", 0.5, 0, 0.8473]], "relaxed_in": "r²SCAN", "starting_structure": "a calculated one from the Open Quantum Materials Database"}, "values": {"sites": {"Zr1": {"Vzz_1e21_V_per_m2": -2.74, "asymmetry": 0.96, "isotope": "91Zr", "quadrupole_coupling_size_MHz": 11.7, "highest_NQR_line_MHz": 3.1}, "Zr2": {"Vzz_1e21_V_per_m2": 2.85, "asymmetry": 0.98, "isotope": "91Zr", "quadrupole_coupling_size_MHz": 12.1, "highest_NQR_line_MHz": 3.21}, "Zr3": {"Vzz_1e21_V_per_m2": -2.59, "asymmetry": 0.5, "isotope": "91Zr", "quadrupole_coupling_size_MHz": 11.0, "highest_NQR_line_MHz": 3.17}, "Zr4": {"Vzz_1e21_V_per_m2": -2.67, "asymmetry": 0.15, "isotope": "91Zr", "quadrupole_coupling_size_MHz": 11.4, "highest_NQR_line_MHz": 3.4}, "Fe": {"Vzz_1e21_V_per_m2": 4.43, "asymmetry": 0.29}, "Co": {"Vzz_1e21_V_per_m2": 8.23, "asymmetry": 0.17, "Vzz_axis": "along b", "isotope": "59Co", "quadrupole_coupling_size_MHz": 83.5, "highest_NQR_line_MHz": 17.8}}}, "ground_state": {"method": "r²SCAN", "program": "dft", "energy_above_hull_meV_per_atom": 52, "magnetic_order": "antiferromagnetic"}, "notes_on_the_results": {"notes": ["By Löwdin's projections, Co's d orbitals hold 7.87 electrons, and dxy + dx²−y² − (dxz + dyz)/2 − dz² is +0.06, with z along the axis of Vzz. These counts move charge from anions to cations, so they compare only between sites with like neighbours, and to about 0.03 electron. A positive imbalance makes Vzz more positive, but uneven p orbitals, which aren't counted, often outweigh it.", "At Zr1, Zr2, Zr3, Zr4 and Fe, a coarser mesh of k-points may change the gradient by up to a quarter, or by 0.04 × 10²¹ V/m² where it is small.", "Where the asymmetry is near 1, Vzz's sign and axis say little."]}, "run_times": {"this_property": ["r²SCAN single point with electric field gradients, 2 runs (16 atoms, spin-polarised): 83 s (264 k-points) and 2.6 min (560 k-points) on 16 vCPUs (AMD EPYC).", "r²SCAN single point (16 atoms, 320 k-points, spin-polarised): 1.9 min on 16 vCPUs (AMD EPYC).", "Together these used 95 vCPU-minutes."]}}